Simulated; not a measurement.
{"formula": "CdZnTe2", "space_group": "P3m1", "property": "point defect", "of": {"defect": "In on Cd's site"}, "method": {"name": "DD-RSH-CAM supercell at one k-point, with the atoms held where r²SCAN+rVV10 left them after a search in PBEsol, and corrected for its size", "program": "VASP 6.6.1, with our DFT code for the band gap and the permittivities, and pydefect 0.10.1 for the correction", "known_error": "Seventeen donors' levels were 0.19 eV from measured ones on average, but the six deeper than 0.1 eV were 0.4 off and the worst 1.7."}, "notes": ["Charges from +1 to −1 were calculated, in a supercell of 48 atoms whose images lie 11.5 Å apart. There, at one mean-value k-point, away from Γ, VASP relaxed twelve defect structures with PBEsol, and then, with r²SCAN+rVV10, the best at each charge that the defect held. A relaxation stops, often at its first step in the second functional, once it is predicted to gain under 4 meV more in the first or 8 meV in the second, and that gain is counted. One that runs out of steps may have up to 50 meV left. The size correction (after Kumagai and Oba) uses a static permittivity of 10.1 to 10.5 by axis.", "VASP then ran DD-RSH-CAM on four of the defect's structures and on the perfect cell, with the atoms held. Those are the states that were stable in r²SCAN or might become so, and the hybrid hasn't tested any other charge. The valence-band top is the perfect cell's highest level, moved by r²SCAN's step from its k-point to the true top, and the gap of 2.1 eV is DD-RSH-CAM's by our DFT code. These values leave out spin–orbit coupling, which narrows the ground state's gap by 0.27 eV. DD-RSH-CAM's share of exact exchange falls from 100% at short range to 13% at long range, which is the inverse of the crystal's electronic permittivity, and is half way between at 0.4 Å.", "The remaining notes are on the crystal's structure and ground state.", "The gap in r²SCAN+rVV10 is typically 20 to 30% too narrow, by our tests.", "With spin–orbit coupling a gap in r²SCAN+rVV10 is usually too narrow, so it needn't be nearer the real one than the gap without."], "caution": "Some of these results are doubtful; see the notes after them.", "structure": {"cell": {"a": 4.434, "c": 7.355}, "sites": [["Cd", "1a", 0, 0, 0], ["Zn", "1b", "1/3", "2/3", 0.4924], ["Te", "1a", 0, 0, 0.3819], ["Te", "1b", "1/3", "2/3", 0.8508]], "relaxed_in": "r²SCAN+rVV10", "starting_structure": "a calculated one from the Alexandria database"}, "values": {"host_band_gap_eV": 2.14, "stable_charges": [1, -1], "transition_levels": [{"charges": "+1/-1", "above_valence_band_eV": 1.95, "below_conduction_band_eV": 0.18}]}, "ground_state": {"method": "r²SCAN+rVV10", "program": "our DFT code", "energy_above_hull_meV_per_atom": 25, "magnetic_order": "none"}, "notes_on_the_results": {"notes": ["As the Fermi level rises through the gap, the defect's charge goes from +1 to −1. (+1/−1) lies 1.95 eV above the valence-band top and 0.18 eV below the conduction-band bottom. It takes more than one electron at once (negative U), and there the charge 0 lies 0.17 eV higher by a hydrogen-like estimate.", "Counting from the valence-band top, the study from r²SCAN+rVV10's energies, in HSE06's gap of 1.7 eV, has (+1/−1) at 1.55 eV. That puts (+1/−1) 0.14 eV below HSE06's conduction-band bottom.", "At a charge of +1, it has 4 Te at 2.76 to 2.82 Å, where Cd had 4 Te at 2.79 Å. At a charge of −1, it has 5 Te at 2.96 to 3.60 Å and 2 Cd at 3.15 to 3.19 Å, where Cd had 4 Te at 2.79 Å (of which 1 Te is now 4.35 Å away), and lies 2.1 Å off the site.", "At a charge of −1 it has moved so far that it is really an interstitial beside a vacancy. Only the nearest neighbours are listed, so longer bonds may be left out.", "The remaining notes are on the crystal's structure and ground state.", "Another structure of this formula, one from the Materials Project in space group I-42d, lies 22 meV per atom below the crystal."]}, "run_times": {"this_property": ["Our DFT code, r²SCAN DFPT permittivity and Born charges with their ground state (4 atoms, 240 k-points, 756-point k-mesh for the density and further k-points of its own for the field's response): 84 s on 4 vCPUs (AMD EPYC).", "Our DFT code, RPA@r²SCAN dielectric matrix at one q-point with its ground state (4 atoms, 9 k-points, 1,124 empty bands, 150 eV screening cutoff): 25 s on 16 vCPUs (AMD EPYC).", "Our DFT code, DD-RSH-CAM single point (4 atoms, 144 k-points): 32 s on 16 vCPUs (AMD EPYC).", "Our DFT code, r²SCAN single point, 2 runs (4 atoms): 3 s (75 k-points) and 6 s (375 k-points) on 4 vCPUs (AMD EPYC).", "Our DFT code, r²SCAN single point with band energies, 2 runs (4 atoms, 75 k-points): 4 s (bands at 7 k-points) and 7 s (bands at 68 k-points) on 4 vCPUs (AMD EPYC).", "Our DFT code, HSE06 single point (4 atoms, 144 k-points): 20 s on 16 vCPUs (AMD EPYC).", "Our DFT code, r²SCAN single point with band energies (4 atoms, 196 k-points, bands at 4 k-points): 6 s on 4 vCPUs (AMD EPYC).", "Our DFT code, r²SCAN DFPT Γ-point phonons, permittivity and Born charges with their ground state (4 atoms, 240 k-points, 756-point k-mesh for the density and further k-points of its own for the field's response): 38 s on 16 vCPUs (AMD EPYC).", "pydefect, finite-size charge corrections, 17 runs: 2 to 3 s each on 4 vCPUs (AMD EPYC), summing to 37 s.", "Its runs, timed or not, include those on the perfect crystal, and the semilocal search for the defect's structures."]}}